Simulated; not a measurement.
{"formula": "SrPd2GeSi", "space_group": "P4/nmm", "property": "plasma frequency and Fermi velocity", "method": {"name": "r²SCAN", "program": "The DFT code and BoltzTraP2 26.3.1", "known_error": "In our tests on 28 metals, its plasma frequencies missed the measured ones by 13% in the median and were mostly too high, most of all in the magnets Fe and FeSn, at 1.7 and 2.6 times the measured."}, "notes": ["BoltzTraP2 interpolated the bands from 276 irreducible k-points. The sums over the Fermi surface are at 300 K, without spin–orbit coupling. The plasma frequency is Drude's, unscreened. All electrons are taken to have one mean free path λ, which isn't calculated. Correlations that make electrons heavier are left out."], "values": {"plasma_frequency_eV": 5.02, "rms_fermi_velocity_1e5_m_per_s": 6.38, "resistivity_times_mean_free_path_1e-16_ohm_m2": 12.7, "lowest_plasma_frequency_eV": 3.06, "highest_plasma_frequency_eV": 5.76, "resistivity_times_mean_free_path_along_best_axis_1e-16_ohm_m2": 9.56, "resistivity_times_mean_free_path_along_worst_axis_1e-16_ohm_m2": 36.8}, "structure": {"origin_choice": 2, "cell": {"a": 4.358, "c": 10.067}, "sites": [["Sr", "2c", 0.25, 0.25, 0.2517], ["Pd", "2a", 0.75, 0.25, 0], ["Pd", "2c", 0.25, 0.25, 0.6379], ["Ge", "2b", 0.75, 0.25, 0.5], ["Si", "2c", 0.25, 0.25, 0.8833]], "relaxed_in": "r²SCAN", "starting_structure": "a calculated one from the Open Quantum Materials Database"}, "ground_state": {"method": "r²SCAN", "program": "dft", "energy_above_hull_meV_per_atom": 24, "magnetic_order": "none"}, "notes_on_the_results": {"notes": ["The plasma frequency is 5.76 eV in the ab plane and 3.06 along c, with a root mean square of 5.02. On their own k-mesh, these sums have 0.45 states per eV and atom at the Fermi level.", "The resistivity times λ is 9.56 × 10⁻¹⁶ Ω m² in the ab plane and 36.8 along c, with a harmonic mean of 12.7."]}, "run_times": {"this_property": ["r²SCAN single point with band energies (10 atoms, 256 k-points, bands at 50 k-points): 11 s on 4 vCPUs (AMD EPYC).", "r²SCAN single point with band energies, 4 runs (10 atoms, 256 k-points): from 12 s (bands at 126 k-points) to 15 s (bands at 320 k-points) on 16 vCPUs (AMD EPYC), summing to 53 s.", "BoltzTraP2, band interpolation and Boltzmann transport, 3 runs (10 atoms): from 7 s (7 bands, 276 irreducible k-points) to 9 s (8 bands, 126 irreducible k-points) on 4 vCPUs (AMD EPYC), summing to 25 s.", "Together these used 17 vCPU-minutes."]}}